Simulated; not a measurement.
{"formula": "Hf2TiIn", "space_group": "P4/mmm", "property": "orbital make-up of the electronic states", "method": {"name": "r²SCAN, with Löwdin's projections of the states", "program": "our DFT code", "known_error": "In our tests on 61 crystals, our DFT code and VASP agreed within 0.05 eV on a centre and 1 point on a share nine times in ten, but another choice of orbitals often changes a share by 10 to 60% of itself, and typically moves a centre by 0.1 eV, or by 0.3 for an early metal's d and 0.7 for a metal's p."}, "notes": ["Our DFT code projects the states on free atoms' orbitals, made orthogonal by Löwdin's method, and our own script averages over energy, so counts and shares are approximate.", "A shell's centre is the mean energy of the middle 80% of its filled states, over all its element's atoms, and its marks are the means around their 10% and 90% points. Its count includes its share of the bonds, so a formally empty shell has one too.", "Energies are from the Fermi level, and states are counted down to −17 eV. A shell may have gaps between its marks, so its centre is a mean and needn't be a level. Weight in a distant band can pull a mark far out, and the centre too.", "Densities of states are of both spins, and are converged to about 5%, except beside narrow peaks and in dips. Those at the Fermi level are averaged over about 0.1 eV, so beside a steep edge they take in its tail.", "The rest of the states lies in shells that aren't named, such as most elements' outer s, or in no orbital, as between the atoms. Most metals' empty p shells aren't projected on, so their neighbours' counts and shares take in part of that weight.", "These states are calculated without spin–orbit coupling, which would split Hf 5d and In 5p."], "caution": "The crystal's structure or ground state is in some doubt; see the notes after the results.", "values": {"filled_shells": {"Hf 5d": {"electrons_per_atom": 3.1, "centre_eV": -1.67, "lower_mark_eV": -4.4, "upper_mark_eV": -0.4}, "Ti 3d": {"electrons_per_atom": 2.8, "centre_eV": -1.27, "lower_mark_eV": -3.1, "upper_mark_eV": -0.3}, "In 5s": {"electrons_per_atom": 1.1, "centre_eV": -6.55, "lower_mark_eV": -7.9, "upper_mark_eV": -4.0}, "In 5p": {"electrons_per_atom": 2.6, "centre_eV": -2.73, "lower_mark_eV": -5.0, "upper_mark_eV": -1.2}}, "states_at_the_fermi_level_per_eV_per_atom": 0.72, "mean_states_per_eV_per_atom_in_ranges_from_the_fermi_level": {"−1.5 to 0 eV": 0.86, "−0.3 to 0 eV": 0.69, "0 to 0.3 eV": 0.9, "0 to 1.5 eV": 0.87}, "shares_at_the_fermi_level_percent": {"Hf 5d": 54, "Ti 3d": 28, "In 5p": 5, "the rest": 12}, "states_at_the_fermi_level_per_eV_per_atom_of_its_element": {"Hf 5d": 0.79, "Ti 3d": 0.82, "In 5s": 0.008, "In 5p": 0.16}}, "structure": {"cell": {"a": 4.379, "c": 4.289}, "sites": [["Hf", "2e", 0, 0.5, 0.5], ["Ti", "1a", 0, 0, 0], ["In", "1c", 0.5, 0.5, 0]], "relaxed_in": "r²SCAN", "starting_structure": "a calculated one from the Alexandria database"}, "ground_state": {"method": "r²SCAN", "program": "our DFT code", "energy_above_hull_meV_per_atom": 21, "magnetic_order": "antiferromagnetic"}, "notes_on_the_results": {"notes": ["Within 1.5 eV of the Fermi level the density of states, per eV and atom and averaged over about 0.1 eV, is highest (1.36) at +0.65 eV. It stays above half of that from −0.03 to +1.13 eV. Within 1.5 eV of the Fermi level it is lowest (0.27) at +1.35 eV.", "The remaining notes are on the crystal's structure and ground state.", "Only some starts reach its moments, and DFT often gives such a metal moments that the real one lacks, so this one's may not be real.", "In its magnetic order, a distortion strains the crystal by up to 0.3%, which is averaged out in the structure that is given."]}, "run_times": {"this_property": ["Our DFT code, r²SCAN single point with density of states (8 atoms, 256 k-points, 1,800-point k-mesh for the density of states, spin-polarised): 48 s on 16 vCPUs (AMD EPYC)."]}}